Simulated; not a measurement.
{"formula": "Rb(H2SeO3)(HSeO3)", "space_group": "P2_12_12_1", "property": "relaxed structure and ground state", "method": {"name": "rVV10", "program": "VASP 6.6.1", "in_general": "The crystal is relaxed with density functional theory in VASP, a plane-wave PAW code, using rVV10, a nonlocal van der Waals functional, with spin. DFT starts from a learned potential's guess (PET-MAD or PET-OMat) where that lies near the starting structure, and from the starting structure too where the guess goes far. A few collinear magnetic orders are tried wherever a moment survives, and the relaxation keeps the starting symmetry unless such an order lowers it. All this is at 0 K, for perfectly ordered crystals, without zero-point energy, spin–orbit coupling or a Hubbard U. VASP gives the energies, forces and stresses, and our own optimiser moves the atoms and the cell, with the stress corrected for the finite cutoff."}, "values": {"volume_Å3_per_atom": 13.73, "density_g_per_cm3": 3.45, "formation_energy_eV_per_atom": -1.113, "band_gap_eV": 3.85, "least_direct_gap_eV": 3.85, "magnetic_order": "none"}, "structure": {"cell": {"a": 5.926, "b": 6.246, "c": 17.797}, "sites": [["Rb", "4a", 0.0178, 0.0261, 0.3315], ["H", "4a", 0.0348, 0.2555, 0.713], ["H", "4a", 0.1448, 0.0484, 0.141], ["H", "4a", 0.2282, 0.7032, 0.5193], ["Se", "4a", 0.0214, 0.9099, 0.995], ["Se", "4a", 0.0407, 0.4418, 0.857], ["O", "4a", 0.041, 0.4465, 0.4109], ["O", "4a", 0.0468, 0.7273, 0.8363], ["O", "4a", 0.1838, 0.3259, 0.786], ["O", "4a", 0.2064, 0.5641, 0.5488], ["O", "4a", 0.2425, 0.8934, 0.6801], ["O", "4a", 0.2536, 0.066, 0.9794]], "relaxed_in": "rVV10", "starting_structure": "a measured one from the Crystallography Open Database", "before_relaxation": {"space_group": "P2_12_12_1", "cell": {"a": 5.899, "b": 6.243, "c": 17.909}, "sites": [["Rb", "4a", 0.0121, 0.0163, 0.3322], ["H", "4a", 0.0215, 0.252, 0.7205], ["H", "4a", 0.1486, 0.0346, 0.1354], ["H", "4a", 0.232, 0.7093, 0.5114], ["Se", "4a", 0.0191, 0.9187, 0.9914], ["Se", "4a", 0.0337, 0.4536, 0.855], ["O", "4a", 0.027, 0.4393, 0.4147], ["O", "4a", 0.0588, 0.7203, 0.8285], ["O", "4a", 0.1729, 0.3248, 0.7889], ["O", "4a", 0.2067, 0.5674, 0.5417], ["O", "4a", 0.2417, 0.9059, 0.6752], ["O", "4a", 0.2425, 0.0708, 0.9733]]}}, "measured": ["Measured at an unlisted temperature: a = 5.899 Å, b = 6.243 Å and c = 17.909 Å (Kristallografiya 22, 69, 1977; COD 1530500). The relaxed volume is 0.1% smaller. In the measured cell, the relaxed fractional coordinates put every atom within 0.17 Å of its measured place. One Se atom's 3 nearest O in the measured crystal lie at a mean of 1.71 Å, and in the relaxed one the same atoms lie at a mean of 1.78 Å. Either the calculation or the measurement may be at fault, since published coordinates are often much less sure than the cell."], "notes_on_the_results": {"notes": ["Relaxed Rb(H₂SeO₃)(HSeO₃): space group P2_12_12_1, 48 atoms in the primitive cell, 13.73 Å³ per atom, 3.45 g/cm³", "Neighbours: Rb has 8 O at 2.87 to 3.09 Å [1 more O at 3.68 Å]. H1, H2 and H3 have 1 O at 1.02 to 1.03 Å, and face 1 O at 1.57 to 1.63 Å (O–H···O 172 to 174°). Se1 and Se2 have 3 O at 1.69 to 1.83 Å [SeO₃ trigonal pyramid]. O1 and O6 have 1 H at 1.57 to 1.61 Å on another atom, 1 Se at 1.71 to 1.73 Å and 1 Rb at 2.98 to 3.02 Å. O2 and O4 have 1 H at 1.02 Å, 1 Se at 1.82 to 1.83 Å and 1 Rb at 2.87 to 3.01 Å. O3 has 1 H at 1.63 Å on another atom, 1 Se at 1.69 Å and 2 Rb at 2.94 and 3.02 Å. O5 has 1 H at 1.03 Å, 1 Se at 1.83 Å and 2 Rb at 3.09 Å.", "Formation energy: −1.113 eV per atom, from bcc Rb (space group Im-3m), H₂ molecules, trigonal Se (space group P3_121) and O₂ molecules.", "Magnetism: no moments survive from a start with parallel spins.", "Band gap (rVV10): 3.85 eV, direct, at the zone-boundary point k = (0, 0.5, 0). Here k is in the reciprocal axes of the conventional cell."]}, "run_times": {"this_calculation": ["The learned potential PET-MAD, first guess at the structure, which DFT may not use (48 atoms): 28 s on 4 vCPUs (AMD EPYC).", "VASP, rVV10 single point, 2 runs (48 atoms): 7.4 min (32 k-points) and 9.4 min (9 k-points, spin-polarised, light settings) on 32 vCPUs (AMD EPYC).", "The learned potential PET-OMat, finite-difference Hessian to precondition DFT's relaxation (48 atoms): 12 s on 4 vCPUs (Intel Xeon).", "VASP, rVV10 relaxation (48 atoms, 9 k-points, 6 steps): 15 min on 32 vCPUs (AMD EPYC).", "VASP, rVV10 single point with band energies (48 atoms, 18 k-points, bands at 75 k-points): 20 min on 32 vCPUs (AMD EPYC).", "Together these used 28 vCPU-hours."]}}